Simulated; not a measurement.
{"material": "amorphous Al₄₀Zn₃₄In₂₆ oxide", "nominal_atomic_percent": {"Al": 17.17, "In": 11.16, "O": 57.08, "Zn": 14.59}, "how_its_cells_were_made": "The learned potential PET-MAD-S 1.6 cooled 6 melts of about 99 atoms (starting temperature 3100 to 3600 K) at 69 to 79 K/ps, with its pressure corrected to DFT's, to 45% of their starting temperature, and then to 300 K in a few ps. VASP, in r²SCAN+rVV10 without spin, then relaxed each glass's atoms and volume at 0 K. Springs kept the hot anions from pairing. So fast a quench leaves more disorder than a real glass has, and the composition may really crystallise or unmix.", "cells": 6, "density": {"method": "The volume that VASP's r²SCAN+rVV10 gave after the learned potential's quench.", "known_error": "It was 4% from the measured density (root mean square) in 45 oxide glasses and dense films.", "g_per_cm3": 5.01}, "thermal_conductivity": {"method": "Calculated by the harmonic theory of Allen and Feldman, in r²SCAN+rVV10 without spin, by our plane-wave PAW DFT code. That relaxed each cell's atoms again at its volume, to 0.003 eV/Å, and found its force constants by perturbation theory, at 500 eV and Γ. They were interpolated to 4×4×4 wavevectors, with the long-ranged forces of the Born charges. A mode's diffusivity sums its couplings to the others by the heat flux, and we gave that sum's delta function a Gaussian's standard deviation of 1.2 meV, which is four spacings of the lower half of the modes. The modes have Bose–Einstein statistics, and the structure is frozen at every temperature. Anharmonicity, the long free paths of sound waves, any electrons' heat and a film's interfaces are left out.", "known_error": "It usually reads low, and it failed its check on films. For about 55 bulk oxide glasses at room temperature, it gave a median 0.8 of the measured value, and 0.65 to 1.1 for eight in ten. About a quarter of those were measured as diffusivities, which we multiplied by our own heat capacities. For 19 oxide and nitride films the median was 0.8 too, but that range was 0.5 to 1.6, and it predicted the changes between one laboratory's films no better than assuming none. In–Zn and In–Ga–Zn oxides read 0.45 to 0.75, and no oxide of Hf or Zr could be checked. Other temperatures are nearly unchecked, and the cold values can be much lower still, as Si₃N₄'s was at 100 K.", "numerical_tests": "In tests on three to fourteen oxide cells each, other k-points, a higher cutoff or HSE06 moved the value at 300 K by under 2%. Twice the atoms moved Al₂O₃'s by 2%, and SiO₂'s by −1 ± 8%. VASP's force constants, with our own sum, agreed within 3% in two cells.", "at_300_k_w_per_m_k": 0.825, "its_standard_error_over_the_cells": 0.02, "by_cell_at_300_k_w_per_m_k": {"1": 0.874, "2": 0.746, "3": 0.768, "4": 0.816, "5": 0.848, "6": 0.902}, "thermal_diffusivity_at_300_k_mm2_per_s": 0.325, "by_temperature_w_per_m_k": {"100 K": 0.423, "150 K": 0.578, "200 K": 0.69, "250 K": 0.769, "300 K": 0.825, "400 K": 0.897, "500 K": 0.936, "600 K": 0.96}}, "minimum_thermal_conductivity": {"method": "Cahill and Pohl's formula, for comparison, with the speeds of sound from Voigt's averages of VASP's r²SCAN+rVV10 elastic constants. For those a learned potential proposed how the ions follow a strain.", "known_error": "For about 75 oxides and nitrides, the value at 300 K was a median 1.0 times the measured one, and 0.7 to 1.6 for eight in ten. Such cells' Young's moduli average about a fifth under the measured ones, so the speeds are probably a tenth low.", "longitudinal_and_transverse_speeds_km_per_s": [5.7, 2.94], "at_300_k_w_per_m_k": 1.1, "at_high_temperature_w_per_m_k": 1.2}, "thermodynamics": {"method": "Our harmonic sums over the same r²SCAN+rVV10 modes of our DFT code, at constant volume.", "known_error": "They weren't checked against measurements. They leave out anharmonicity, expansion, the glass transition and the configurational entropy.", "heat_capacity_j_per_g_k": {"100 K": 0.208, "150 K": 0.311, "200 K": 0.395, "250 K": 0.459, "300 K": 0.507, "400 K": 0.571, "500 K": 0.608, "600 K": 0.631}, "vibrational_entropy_at_300_k_j_per_k_and_mole_of_atoms": 19.1, "zero_point_energy_mev_per_atom": 72.3}, "vibrations": {"method": "Our sums over the same harmonic r²SCAN+rVV10 modes and Allen–Feldman diffusivities of our DFT code, with the cells pooled. A participation ratio is 1 where all atoms share a mode's energy equally.", "known_error": "They weren't checked against measurements. In four cells of various glasses, VASP's wavenumbers agreed within about 5 cm⁻¹ (root mean square). So small a cell describes the lowest band poorly, and overstates a localised mode's participation ratio.", "columns": ["per cent of the modes", "their mean diffusivity in mm²/s", "per cent of the conductivity at 300 K", "their mean participation ratio at Γ", "per cent of the infrared intensity at Γ, by the Born charges of every cell"], "by_wavenumber_per_cm": {"0 to 100": [8.9, 0.541, 20.0, 0.21, 1.2], "100 to 200": [18.7, 0.388, 29.1, 0.31, 5.1], "200 to 300": [14.5, 0.323, 17.5, 0.4, 8.9], "300 to 400": [13.3, 0.275, 12.2, 0.38, 11.6], "400 to 500": [12.4, 0.256, 9.2, 0.32, 19.1], "500 to 600": [11.0, 0.237, 6.4, 0.26, 17.1], "600 to 700": [8.8, 0.176, 3.1, 0.2, 13.1], "700 to 800": [6.9, 0.146, 1.6, 0.15, 13.7], "800 to 900": [4.9, 0.156, 1.0, 0.11, 9.3], "900 to 1000": [0.6, 0.078, 0.0, 0.04, 0.7], "1000 to 1100": [0.1, 0.016, 0.0, 0.02, 0.2]}}, "dielectric_response": {"method": "Perturbation theory in r²SCAN+rVV10 by our DFT code, on a shifted 2×2×2 mesh, with the ions' part from the harmonic modes at Γ. One soft mode can dominate that part in a cell, so these are medians over every cell.", "known_error": "These weren't themselves checked against measurements. In 356 oxide cells both constants were a median 2% above those of a method in VASP, whose static constant erred by about 25% against measured oxides. That one was 1.6 to 1.8 times too high for five of nine films with much La or Zr, and only 0.4 to 0.6 of the four highest measured constants, those of Nb₂O₅, SrTa₂O₆, LaLuO₃ and a bismuth borate.", "electronic_dielectric_constant": 3.61, "static_dielectric_constant": 12.0, "mean_born_charges_e": {"Al": 2.76, "In": 3.15, "O": -1.99, "Zn": 2.11}}, "run_times": ["r²SCAN+rVV10 relaxation, perturbation theory with a field and Allen–Feldman sums in our DFT code, 6 runs (98 to 100 atoms): 303 to 478 s each on 16 vCPUs (AMD EPYC)."]}